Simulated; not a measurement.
{"film": "Mo5Si3", "face": "Mo₅Si₃(110)", "precursor": "MoI4", "co_reactants": ["SiCl4", "H2"], "about": "A calculated cycle of thermal atomic layer deposition (ALD), in growth on one face of the film itself, so it says nothing of nucleation on another material. Its values are calculated, and use a measurement only where they say so. The precursor and the process may never have been tried, and volatility wasn't calculated. * marks an adsorbed species, (g) a gas and (s) a solid. Formulas show which atoms are joined, and no multiple bonds.", "caveat": "In rev-vdW-DF2's tests of this slab with Cl, CO and an adatom, a finer k-mesh than the energies' moved an energy of adsorption by up to 0.01 eV (0.7%), a wider cell (where the site was the same) by 0.010 eV (0.5%), and more held layers by 0.11 eV (5.8%), where the percentages are of those energies' mean size.", "series": ["Thermal ALD on Mo₅Si₃(110) with SiCl4 and then H2, in which the metal's precursor changes", "Thermal ALD on Mo₅Si₃(110) from MoI4, in which the co-reactant changes", "Thermal ALD from MoI4 and SiCl4 and then H2, in which the film or its face changes"], "conditions": "MoI4 at 10 Pa for 2 s, then SiCl4 at 100 Pa for 10 s, then H2 at 100 Pa for 10 s, each followed by 5 s in vacuum.", "method": {"slab": "The slab was cut from the crystal at rev-vdW-DF2's lattice (a = 9.661, c = 4.905 Å), and is 6.8 Å thick, with its lowest 39% of atoms held and Si outermost. In rev-vdW-DF2 it had the lowest surface energy of 18 endings of 3 low-index faces that aren't polar, each in its smallest cell, at chemical potentials midway between those of the film's equilibria with its two neighbouring solids.", "dft": "Plane-wave PAW DFT in our DFT code. Each adsorbed fragment and each step was calculated alone on a slab about 11 to 14 Å wide. Learned potentials proposed poses and paths, and rev-vdW-DF2 gave the structures and the adsorbates' harmonic vibrations. r²SCAN+rVV10, optB88-vdW and RPBE are single points on those. optB88-vdW is close kin to rev-vdW-DF2, so their agreement shows little. RPBE has no dispersion, and can leave a molecule unbound on those structures, which acts as a false barrier to its landing, so its kinetics means little for bulky precursors.", "network": "The steps were listed by rule: the loss of each ligand, the scissions of small fragments, chosen transfers of H and of ligands, and the ways to volatile products. A step outside that list may be faster. A metal complex or silane that any of our cycles doses is taken only in the pose in which it lands, even where a step makes it on the face. Some have a form that is lower by 0.2 to about 2 eV, so such a step can be far too slow.", "rates": "Harmonic transition-state theory, on the adsorbates' own modes less a saddle's lowest, with those under 50 cm⁻¹ raised to that, and ideal gases with their full entropy. There's no tunnelling, and equivalent paths count once. Diffusion and a molecule's landing in its adsorbed state are assumed to have no barrier. An atom joins or leaves a solid, with no barrier, as a bare adatom. On a flat face a lone one usually lies well above the solid, so the last ligand may leave more easily at a real step or island. A metal atom can also do so with one of the face's O, as at a kink, and in a further run with one halogen. Either can give etching, which may or may not be real. Where DFT's layers of a compound film's own elements, or of Al or Zn, gather into islands, atoms also pass straight between those and the solids, which can speed etching as well as growth, though a step's values are a lone adatom's. Other atoms first have to leave theirs.", "simulation": "Our own mean-field rate equations, with 15 sites a nm² and nothing fitted to measurements, ran from the clean face for up to 100 cycles. Residues can go on building up for thousands, so even a growth that isn't marked as still changing may later fall, or stop. By-products never return, one with a metal, Si or B but no C or H leaves no faster than its vapour pressure in that functional allows (where it isn't also a reactant, and the calculated solids and 100 Pa of O2 can make it up; RPBE's is often many powers of ten above the others', and can give false etching), and the face keeps its structure. In a cycle, residues stay on top and block the face, and a solid that their chemical potentials favour is only noted. The precursor was also run by itself, on the steps that all its cycles on this face share, and once more with its metal's carbides, nitrides, oxides and phosphides free to grow and one atomic layer of the film within reach. Any carbon of its own can also become graphite, with no barrier, in a third such run, and in no other. In those three its own O, and its N except on a nitride, are crowded as its other fragments are. No other solid has a surface of its own, so the model can miss the growth of an oxide that ends a real window. The cycles ended sooner only where they repeated exactly, or were very slow to integrate. Any others are marked as still changing if their deposit varied by over 5% plus 0.005 atoms a nm² in the last 30, unless they swing. A swing's mean can depend on the time steps. The metal and each calculated compound of the film's two elements can grow, with no barrier to nucleation or to mixing, though a bare metal atom reaches a compound only through its pure solid, and one atomic layer of the earlier film can react in each cycle, or in the whole of a reactant's run by itself. Many windows rest on that depth. Si or B that nothing takes up stays adsorbed, so its dose limits itself by assumption. Bare foreign adatoms that are under 1e-20 a site name no solid, unless the face also holds islands of them, or bare carbon chains.", "crowding": "A fragment's binding weakens as in DFT's layers of it, or of one with the same two or more atoms other than H, and steeply beyond the densest, which a small cell can make too sharp for a large ligand. Any other, and NH3, is raised by the layer's spreading pressure times its van der Waals footprint, and if it's volatile by at most its binding. Any attraction in DFT's layers is left out, unless single atoms gather into islands. A gas with a calculated vapour pressure counts as volatile above 1e-4 Pa, a sharp switch that can itself start or stop the growth. Only this cycle's own layers lend their curves, so another cycle on this face may crowd the same fragment differently. A molecule that may lie on top of the layer takes almost no room, so one that evaporates slowly can pile up past a layer. A metal complex's saddle is raised as its reactants are, and any other by the mean of its two sides. There are no hydrogen bonds between unlike species, so NH3 and H2O are hindered too much. In 5678 of our rev-vdW-DF2 calculations of a fragment or a saddle in a layer of another, made after this rule was chosen, the mean rise was 0.52 eV, and 0.80 eV by this rule, whose mean error was 0.50 eV (77% of the rises' mean size). 40% of those layers were of O, CO, Cl or F, and 75% on pure metals. A full layer can jam, since a step's products need their whole size in it, which can give a false lack of growth. Growth can be very sensitive to those sizes: making one residue 7% smaller cut one cycle's a hundredfold, and giving fragments that differ only in H their own sizes, in place of one, moved some onsets by over 200 K, in several functionals alike. The model also assumes that H crowds only H, that bare metal atoms crowd only each other, that a co-reactant's own O, N, halogen, Si, B, Al or Zn species crowd only each other (but for O beside a halide or oxide precursor), and that all the rest crowd each other. In DFT's layers those groups do crowd each other. The assumption stands in for a real layer's defects and for reactions on top of it, so the groups' amounts can add up to more than a real face holds. One further run has a single group."}, "checks_against_measurements": ["This model missed our pass mark against published processes (70% of each outcome right, and temperatures within 50 K, better than guessing their median and 75% in order). So did an earlier version, whose cases guided its changes. It ran at its own doses, on flat faces, and is fitted to no case, but wasn't built blind to any. Growth counted, self-limited or not, at any temperature that the paper tried, unless one foreign solid stayed favoured. The figures are rev-vdW-DF2's. Its new cases are too few for a pass. Of 6 processes that grew the metal, it grew it in 3, but all of those are just old cases with one more dose. In 6 that grew an oxide or a nitride, it grew no metal, but nothing else either. For 7 precursors, its temperatures of decomposition were a mean 219 K from the published ones (42% of the absolute temperature; +162 K with its sign), or 120 K (23%; +40 K) if their carbon can become graphite, against 85 K for guessing their median. Many of the published ones are only upper bounds, and one is disputed. On the old cases, which are no test of the changes, it grew the metal in 19 of the 24 that did (RPBE in 4, and rev-vdW-DF2 in 2 if every adsorbate crowds every other), and wrongly in 3 of the 11 that didn't. It was off by 78 K (16%; +58 K) in 18 lowest reported temperatures of growth, against 47 K for guessing, and by 267 K (50%; +255 K) in 8 of decomposition, or 126 K (24%; +37 K) with graphite, against 86 K. Temperatures outside 50 to 650 °C count as those ends, and without graphite 9 of the 15 precursors didn't decompose below 650 °C. Most of the processes that grew the metal burn the ligands of Ru, Rh or Ir, and none confirms the model's growth from a chloride, or of a silicide or an aluminide.", "The model also missed our pass mark on published processes for Co, Cu, Ni, Pt, W and four nitrides, with no silicide or aluminide among them. They were listed beforehand, but the model was then changed after runs on closely related cycles, and a few weren't calculated. In rev-vdW-DF2 it grew the metal in 13 of 15 that did (7 if every adsorbate crowds every other, and 4 in RPBE), though two of those were only a Cu precursor's own decomposition. The count stayed at 13 until more of nitrogen's steps were added, which made it 14, but that came after these results had been seen, so the gain is no test. It grew the metal in just 2 of 12 more that had been set aside as poorer tests. It grew a conducting nitride in 2 of 10 that did, and only from 450 °C. Of 28 that gave an oxide, another nitride or nothing, it wrongly grew the conductor in 11 (4 with that crowding), and nothing in 14. With O₂ or O₃ as the only co-reactant, all 12 processes of Co, Cu, Ni and W really gave oxides, but it gave the metal in 7. It was off by a mean 122 K (23% of the absolute temperature; +89 K with its sign) in 11 lowest reported temperatures of growth, most of all on the nitrides, against 79 K for guessing their median. In 11 temperatures of decomposition, many only bounds and none on Cu or Ni, it was off by 264 K (51%; +264 K), or 135 K (26%; +84 K) with graphite, against 66 K. Those figures count as 650 °C the 2 that didn't grow below that, and the 7 that didn't decompose (1 with graphite).", "Against the tabulated enthalpies of 26 whole reactions of 12 precursors (halides, carbonyls and RuO₄), for each molecule of precursor, the mean absolute error was 1.57 eV (47% of the mean size) in rev-vdW-DF2, 1.59 (47%) in r²SCAN+rVV10, 1.94 (57%) in optB88-vdW and 1.76 (52%) in RPBE. Every one was too far uphill in every method, so the methods' spread doesn't show this error. VASP repeated three of them in all but RPBE, and was a further 0.05 to 0.36 eV uphill (2% to 13% of the error). In rev-vdW-DF2, 93 differences between them of over 0.3 eV (5.1 on average) were 15% off, and 95% had the right sign. So rev-vdW-DF2 missed our pass mark (0.5 eV and 15%). For 3 that burn two precursors' ligands, the mean absolute error was 5.53 eV (8.9% of the mean size) in rev-vdW-DF2, 4.46 (7.1%) in r²SCAN+rVV10, 5.67 (9.1%) in optB88-vdW and 4.88 (7.8%) in RPBE. So rev-vdW-DF2 missed our pass mark (the same).", "Against 15 barriers of small molecules on Ru, Rh, Ir and NiAl, derived from measurements (three are those of functionals that match molecular beams, one of them RPBE), the mean absolute error was 0.41 eV (46% of the mean size) in rev-vdW-DF2, 0.50 (55%) in r²SCAN+rVV10, 0.35 (39%) in optB88-vdW and 0.16 (18%) in RPBE. On average rev-vdW-DF2 put the 7 from the gas 0.56 eV (77%) too low, the 5 splittings on the surface 0.29 eV (31%) too low and the 3 recombinations 0.28 eV (22%) too high. In rev-vdW-DF2, 29 differences between them of over 0.2 eV (0.87 on average) were 58% off, and 86% had the right sign. So rev-vdW-DF2 missed our pass mark (0.2 eV and 25%, with differences under 50% off and 85% right in sign). RPBE met it. Trends between faces are barely tested. No measured case had a halogen, a precursor or a large ligand, or was on Mo or a silicide.", "Against 9 binding energies of H, O and small molecules on Ru, Rh and Ir, derived from measurements, the mean absolute error was 0.33 eV (29% of the mean size) in rev-vdW-DF2, 0.49 (43%) in r²SCAN+rVV10, 0.33 (29%) in optB88-vdW and 0.29 (25%) in RPBE. In rev-vdW-DF2, all of them were too strong. RPBE's error is mostly that of NH₃ and two alkanes, which it binds too weakly or not at all. In rev-vdW-DF2, 7 differences between them of over 0.2 eV (0.61 on average) were 25% off, and 100% had the right sign. So rev-vdW-DF2 missed our pass mark (0.2 eV and 25%, with differences under 50% off and 85% right in sign). Trends between faces are barely tested. No measured case had a halogen, a precursor or a large ligand, or was on Mo or a compound."], "this_network": {"fragments": 48, "steps": {"with a saddle": 59, "with no saddle on their lowest proposed path": 1, "with an estimated top": 7, "dropped, since a fragment of theirs falls apart by itself": 2}, "layers": 8}, "how_steps_are_given": "Each functional's list is the reaction energy and the barrier (electronic, in eV), and log10 of the rate constant per second at 200, 300 and 400 °C. All are for the bare face, and count from reactants that lie apart, so crowding changes them. A rate is the constant times each reactant's coverage, and a landing's is for one site at its dose's pressure. The bonds and the prefactor are rev-vdW-DF2's, and the prefactor goes with the electronic barrier at 300 °C. The lists of fastest steps rank only scissions, chosen transfers and desorption, and not additions or most other reverse steps, which may be faster.", "cycle": {"simulation": "rev-vdW-DF2's at 400 °C", "outcome": "unlimited growth, off the film's composition", "its last cycle's balance for each Mo atom, to two figures, without traces but with side reactions, which an endless supply of gas can make huge": "1.3 MoI4(g) + 1.2 SiCl4(g) + 2.6 H2(g) → 0.12 Mo5Si3(s) + 0.41 MoSi2(s) + 0.32 MoI3(g) + 1.7 I2(g) + 4.8 HCl(g) + 0.37 HI(g) + 0.4 I(g)", "doubt": "For its gases to leave at 400 °C, the model's crowding has to weaken their binding: I2's by at least 1.7 eV, I's by at least 1.0 eV and MoI3's by at least 3.1 eV. On a real face they may stay, or react in another way.", "route": "One closed route along that cycle's net flows, for one unit of Mo5Si3. Others run beside it, so its net reaction needn't be the balance.", "net": {"reaction": "5 MoI4(g) + 3 SiCl4(g) + 6 H2(g) → Mo5Si3(s) + 10 I2(g) + 12 HCl(g)", "electronic energy, and free energy at 200, 300 and 400 °C with each gas at 1 bar, in eV": {"rev-vdW-DF2": [10.7, 5.87, 4.9, 3.95], "r²SCAN+rVV10": [13.86, 9.03, 8.06, 7.11], "optB88-vdW": [12.69, 7.86, 6.89, 5.94], "RPBE": [11.55, 6.73, 5.75, 4.8]}, "agreement": "The functionals agree on the sign at 300 °C, where they differ by up to 3.16 eV, or 49% of its mean size.", "by_other_methods": {"about": "Enthalpy at 298 K, partly from measurement. The gases and the solid's free atoms are in each method, in Gaussians, with rev-vdW-DF2's vibrations. The atoms condense by their elements' measured enthalpies of sublimation (CRC Handbook, 2000), and a compound forms from its elements in rev-vdW-DF2. It has no spin–orbit coupling, whose lowering of a heavy atom would put deposition further downhill. No rate or simulation uses it. Against the tabulated enthalpies of 12 reductions of gaseous halides and oxides by H₂, the mean absolute error was 0.46 eV (20% of the mean size) in ωB97M-V, 0.55 (23%) in ωB97M(2) and 0.35 (15%) in CCSD(T). So ωB97M-V missed our pass mark (0.5 eV and 15%). On the 26 reactions by which the slabs' methods were checked, the mean absolute error was 0.72 eV (21% of the mean size) in ωB97M-V, 0.85 (25%) in ωB97M(2) and 0.32 (9.4%) in CCSD(T). On the 3 that burn ligands, the mean absolute error was 1.68 eV (2.7% of the mean size) in ωB97M-V, 1.68 (2.7%) in ωB97M(2) and 0.32 (2.1%) in CCSD(T) (on the 1 that gave a value). No scored case had Rh or Ir.", "enthalpy_at_25_°C_eV": {"CCSD(T)": 7.83, "ωB97M-V": 6.21, "ωB97M(2)": 9.53}}}, "doses": [{"dose": "MoI4", "sum": "15/7 MoSi2(s) + 5 MoI4(g) → 10/7 Mo5Si3(s) + 10 I2(g)", "steps": [{"step": "MoI4(g) → MoI4*", "times": "5", "rev-vdW-DF2": [-3.69, 0.0, 3.5, 3.5, 3.4], "r²SCAN+rVV10": [-3.5, 0.0, 3.5, 3.5, 3.4], "optB88-vdW": [-3.6, 0.0, 3.5, 3.5, 3.4], "RPBE": [-1.73, 0.0, 3.5, 3.5, 3.4]}, {"step": "MoI4* → MoI3* + I*, with no saddle by assumption", "times": "5", "note": "Many starts of MoI4* fell apart as they relaxed on the learned potential PET-MAD, so the simulation lets it split and rejoin with no saddle, beside any path that has one. DFT didn't test that.", "reaction_energy_eV": {"rev-vdW-DF2": -2.36, "r²SCAN+rVV10": -2.5, "optB88-vdW": -2.23, "RPBE": -2.15}}, {"step": "MoI3* → MoI2* + I*", "times": "5", "rev-vdW-DF2": [-0.49, 0.33, 8.7, 9.3, 9.7], "r²SCAN+rVV10": [-0.56, 0.3, 9.0, 9.6, 10.0], "optB88-vdW": [-0.47, 0.35, 8.4, 9.1, 9.6], "RPBE": [-0.35, 0.38, 8.1, 8.8, 9.3], "bonds_at_the_saddle": "Mo–I 4.11 Å", "log10_prefactor": 12.2}, {"step": "MoI2* → MoI* + I*", "times": "5", "rev-vdW-DF2": [0.6, 1.5, -3.3, -0.5, 1.5], "r²SCAN+rVV10": [0.64, 1.58, -4.1, -1.2, 0.9], "optB88-vdW": [0.56, 1.46, -2.9, -0.2, 1.8], "RPBE": [0.49, 1.24, -0.5, 1.8, 3.4], "bonds_at_the_saddle": "Mo–I 4.02 Å", "log10_prefactor": 12.7}, {"step": "5/7 MoSi2(s) → 1/7 Mo5Si3(s) + Si*", "times": "3", "reaction_energy_eV": {"rev-vdW-DF2": 0.76, "r²SCAN+rVV10": 0.83, "optB88-vdW": 0.7, "RPBE": 0.74}}, {"step": "MoI* → Mo* + I*", "times": "5", "rev-vdW-DF2": [0.61, 1.25, -0.4, 1.9, 3.5], "r²SCAN+rVV10": [0.68, 1.43, -2.3, 0.3, 2.2], "optB88-vdW": [0.58, 1.16, 0.5, 2.6, 4.1], "RPBE": [0.54, 1.29, -0.9, 1.5, 3.2], "bonds_at_the_saddle": "Mo–I 3.61 Å", "log10_prefactor": 12.8}, {"step": "2 I* → I2(g)", "times": "10", "note": "No minimum was found for I2*, whose pieces stand for it.", "rev-vdW-DF2": [3.96, 3.96, -25.6, -18.4, -13.4], "r²SCAN+rVV10": [4.2, 4.2, -28.1, -20.5, -15.1], "optB88-vdW": [3.96, 3.96, -25.6, -18.4, -13.4], "RPBE": [2.94, 2.94, -14.7, -9.4, -5.7], "log10_prefactor": 16.4}, {"step": "Mo* → Mo(s)", "times": "5", "reaction_energy_eV": {"rev-vdW-DF2": -1.62, "r²SCAN+rVV10": -1.6, "optB88-vdW": -1.6, "RPBE": -1.41}}, {"step": "5/3 Mo(s) + Si* → 1/3 Mo5Si3(s)", "times": "3", "reaction_energy_eV": {"rev-vdW-DF2": -1.21, "r²SCAN+rVV10": -1.34, "optB88-vdW": -1.14, "RPBE": -1.21}}]}, {"dose": "SiCl4", "sum": "3/7 Mo5Si3(s) + 3 SiCl4(g) → 15/7 MoSi2(s) + 12 Cl*", "steps": [{"step": "SiCl4(g) → SiCl4*", "times": "3", "rev-vdW-DF2": [-0.4, 0.0, 4.8, 4.8, 4.7], "r²SCAN+rVV10": [-0.43, 0.0, 4.8, 4.8, 4.7], "optB88-vdW": [0.0, 4.8, 4.8, 4.7], "RPBE": [0.22, 0.22, -0.9, -0.2, 0.3]}, {"step": "SiCl4* → SiCl3* + Cl*", "times": "3", "rev-vdW-DF2": [-1.62, 0.53, 6.7, 7.7, 8.4], "r²SCAN+rVV10": [-1.55, 0.66, 5.3, 6.6, 7.4], "optB88-vdW": [-1.54, 0.58, 6.2, 7.2, 8.0], "RPBE": [-0.87, 0.86, 3.2, 4.8, 5.9], "bonds_at_the_saddle": "Si–Cl 2.23 Å", "log10_prefactor": 12.3}, {"step": "SiCl3* → SiCl2* + Cl*", "times": "3", "rev-vdW-DF2": [-0.82, 0.31, 9.6, 10.2, 10.6], "r²SCAN+rVV10": [-0.86, 0.33, 9.4, 10.0, 10.5], "optB88-vdW": [-0.83, 0.32, 9.5, 10.1, 10.5], "RPBE": [-0.8, 0.19, 10.9, 11.2, 11.5], "bonds_at_the_saddle": "Si–Cl 2.43 Å", "log10_prefactor": 12.9}, {"step": "SiCl2* → SiCl* + Cl*", "times": "3", "rev-vdW-DF2": [-0.33, 0.77, 4.4, 5.8, 6.8], "r²SCAN+rVV10": [-0.36, 0.87, 3.3, 4.9, 6.1], "optB88-vdW": [-0.3, 0.8, 4.1, 5.6, 6.6], "RPBE": [-0.22, 0.88, 3.2, 4.8, 6.0], "bonds_at_the_saddle": "Si–Cl 3.04 Å", "log10_prefactor": 12.6}, {"step": "SiCl* → Cl* + Si*", "times": "3", "rev-vdW-DF2": [-0.14, 0.93, 2.8, 4.6, 5.8], "r²SCAN+rVV10": [-0.13, 1.09, 1.2, 3.2, 4.6], "optB88-vdW": [-0.09, 0.94, 2.7, 4.5, 5.7], "RPBE": [0.01, 0.93, 2.9, 4.6, 5.8], "bonds_at_the_saddle": "Si–Cl 2.17 Å", "log10_prefactor": 12.8}, {"step": "1/7 Mo5Si3(s) + Si* → 5/7 MoSi2(s)", "times": "3", "reaction_energy_eV": {"rev-vdW-DF2": -0.76, "r²SCAN+rVV10": -0.83, "optB88-vdW": -0.7, "RPBE": -0.74}}]}, {"dose": "H2", "sum": "6 H2(g) + 12 Cl* → 12 HCl(g)", "steps": [{"step": "H2(g) → H2*", "times": "6", "rev-vdW-DF2": [-0.06, 0.0, 5.8, 5.7, 5.7], "r²SCAN+rVV10": [-0.05, 0.0, 5.8, 5.7, 5.7], "optB88-vdW": [-0.07, 0.0, 5.8, 5.7, 5.7], "RPBE": [0.01, 0.01, 5.8, 5.7, 5.7]}, {"step": "H2* → 2 H*", "times": "6", "note": "Its top is the highest of several saddles.", "rev-vdW-DF2": [-1.01, 0.17, 9.3, 9.6, 9.8], "r²SCAN+rVV10": [-1.17, 0.12, 9.8, 10.1, 10.2], "optB88-vdW": [-0.96, 0.18, 9.2, 9.5, 9.8], "RPBE": [-0.86, 0.25, 8.5, 8.9, 9.2], "bonds_at_the_saddle": "H–H 0.76 Å", "log10_prefactor": 11.1}, {"step": "Cl* + H* → HCl*", "times": "12", "rev-vdW-DF2": [1.91, 1.99, -6.9, -3.3, -0.7], "r²SCAN+rVV10": [2.05, 2.12, -8.4, -4.5, -1.8], "optB88-vdW": [1.91, 2.0, -7.1, -3.5, -0.9], "RPBE": [1.59, 1.82, -5.1, -1.8, 0.5], "bonds_at_the_saddle": "Cl–H 1.41 Å", "log10_prefactor": 14.2}, {"step": "HCl* → HCl(g)", "times": "12", "rev-vdW-DF2": [0.24, 0.24, 11.7, 12.0, 12.2], "r²SCAN+rVV10": [0.24, 0.24, 11.7, 12.0, 12.2], "optB88-vdW": [0.28, 0.28, 11.3, 11.7, 11.9], "RPBE": [-0.02, 0.0, 13.0, 13.1, 13.1], "log10_prefactor": 14.1}]}]}, "competing_reactions": {"fastest_steps_of_each_reactant_and_ligand": {"MoI4*": [{"step": "MoI4* → MoI3* + I*, with no saddle by assumption", "values": "as above"}, {"step": "MoI4* → MoI3* + I*", "note": "Its top isn't a converged saddle, but is held where a learned potential's was.", "rev-vdW-DF2": [-2.36, 0.34, 8.6, 9.3, 9.7], "r²SCAN+rVV10": [-2.5, 0.21, 10.0, 10.4, 10.7], "optB88-vdW": [-2.23, 0.42, 7.8, 8.5, 9.1], "RPBE": [-2.15, 0.61, 5.8, 6.9, 7.7], "log10_prefactor": 12.3}, {"step": "MoI4* + Si* → MoI3* + SiI*", "rev-vdW-DF2": [-1.96, 7.6, 8.5, 9.2], "r²SCAN+rVV10": [-2.11, 0.64, 6.2, 7.4, 8.2], "optB88-vdW": [-1.9, 0.44, 8.4, 9.2, 9.7], "RPBE": [-1.92, 0.52, 7.4, 8.4, 9.1], "bonds_at_the_saddle": "Mo–I 3.89 Å, I–Si 2.73 Å", "log10_prefactor": 13.0}, {"step": "MoI4* → MoI4(g)", "rev-vdW-DF2": [3.69, 3.69, -19.8, -13.1, -8.5], "r²SCAN+rVV10": [3.5, 3.5, -17.7, -11.4, -7.0], "optB88-vdW": [3.6, 3.6, -18.7, -12.3, -7.7], "RPBE": [1.73, 1.73, 1.1, 4.1, 6.2], "log10_prefactor": 19.4}], "SiCl4*": [{"step": "SiCl4* → SiCl4(g)", "rev-vdW-DF2": [0.4, 0.4, 12.0, 12.6, 12.9], "r²SCAN+rVV10": [0.43, 0.43, 11.8, 12.3, 12.7], "optB88-vdW": [10.8, 11.6, 12.1], "RPBE": [-0.22, 0.0, 13.0, 13.1, 13.1], "log10_prefactor": 16.1}, {"step": "SiCl4* → SiCl3* + Cl*", "values": "as above"}], "H2*": [{"step": "H2* → H2(g)", "rev-vdW-DF2": [0.06, 0.06, 11.4, 11.4, 11.3], "r²SCAN+rVV10": [0.05, 0.05, 11.5, 11.4, 11.4], "optB88-vdW": [0.07, 0.07, 11.3, 11.2, 11.2], "RPBE": [-0.01, 0.0, 12.2, 12.0, 11.8], "log10_prefactor": 11.9}, {"step": "H2* → 2 H*", "values": "as above"}, {"step": "H2* + I* → HI* + H*", "rev-vdW-DF2": [0.98, 1.4, -4.5, -2.1, -0.3], "r²SCAN+rVV10": [0.92, 1.4, -4.5, -2.1, -0.3], "optB88-vdW": [1.07, 1.47, -5.2, -2.6, -0.8], "RPBE": [1.12, 1.48, -5.3, -2.8, -0.9], "bonds_at_the_saddle": "H–H 1.45 Å, H–I 1.75 Å", "log10_prefactor": 10.3}]}, "the_precursor_alone": {"about": "One dose and purge of the precursor on the clean face at 400 °C, in rev-vdW-DF2's simulation.", "gases_given_off_less_taken_up_per_nm2": {"MoI4(g)": -2.7, "I2(g)": 1.6, "I(g)": 0.066, "MoI3(g)": 0.053}, "left_on_each_nm2": {"MoI3*": 2.2, "MoI2*": 0.45}, "doubt": "For its gases to leave at 400 °C, the model's crowding has to weaken their binding: I2's by at least 1.7 eV. On a real face they may stay, or react in another way.", "one_of_its_routes": "MoI4(g) → MoI3* + 1/2 I2(g)", "steps": [{"step": "MoI4(g) → MoI4*", "values": "as above"}, {"step": "MoI4* → MoI3* + I*, with no saddle by assumption", "values": "as above"}, {"step": "2 I* → I2(g)", "times": "1/2", "values": "as above"}]}, "by_thermodynamics": {"about": "Each reactant's most favourable overall reaction by itself or with the film, whatever its rate, among the calculated solids and this network's gases, by rev-vdW-DF2's free energy at 300 °C.", "MoI4": {"reaction": "1/11 Mo5Si3(s) + MoI4(g) → 16/11 MoI2(s) + 3/11 SiI4(g)", "electronic energy, and free energy at 200, 300 and 400 °C with each gas at 1 bar, in eV": {"rev-vdW-DF2": [-2.13, -1.23, -1.05, -0.87], "r²SCAN+rVV10": [-1.99, -1.08, -0.91, -0.73], "optB88-vdW": [-2.21, -1.3, -1.12, -0.95], "RPBE": [-0.81, 0.1, 0.27, 0.45]}, "agreement": "The functionals disagree on the sign at 300 °C, where they differ by up to 1.39 eV, or 166% of its mean size."}, "SiCl4": "none", "H2": "none"}, "decomposition_in_the_gas": {"method": "Single points in Gaussian bases in our DFT code, on PBE0-D3(BJ) structures, for the single steps that a search with the learned potential OrbMol-v2 found likeliest. Saddles have transition-state theory's rates, and bonds that break without one a ceiling, from rejoining at every collision. The rates are for 10 Pa of the vapour in 100 Pa of N2, and are forward ones alone, so less is lost where the products rejoin. Surfaces, chains and routes of several steps aren't counted, and can be far faster. Against 5 measured rates of silanes' and aluminium alkyls' eliminations at high pressure, the rates were off by a mean factor of 18.1 in ωB97M-V, 19.8 in PBE0-D3(BJ) and 86.0 in r²SCAN-D4. As free-energy barriers, in ωB97M-V, 8 differences between them of over 0.2 eV (0.68 on average) were 29% off, and 100% had the right sign. So ωB97M-V missed our pass mark (tenfold, with differences under 50% off and 85% right in sign). No transition metal's rate was checked, nor the slowing at low pressure. These rates aren't in the simulation.", "MoI4": {"fastest_at_400_°C": "MoI4 → MoI3 + I", "doubts": ["Some of these results are doubtful; see the notes after them."], "log10 of a ceiling on the calculated channels' forward rate per second at 200, 300 and 400 °C": {"ωB97M-V": [-5.8, -2.7, -0.6], "PBE0-D3(BJ)": [-8.7, -5.0, -2.5], "r²SCAN-D4": [-10.2, -6.2, -3.5], "ωB97M(2)": [-9.8, -5.8, -3.2], "CCSD(T)": [-8.4, -4.8, -2.3]}, "notes_on_the_results": {"doubts": ["ωB97M-V's energy of MoI4 → MoI3 + I is 27 kJ/mol below CCSD(T)'s 251 (both electronic), so the main value is unsure."]}}, "SiCl4": {"fastest_at_400_°C": "SiCl4 → SiCl3 + Cl", "log10 of a ceiling on the calculated channels' forward rate per second at 200, 300 and 400 °C": {"ωB97M-V": [-33.7, -25.2, -19.3], "PBE0-D3(BJ)": [-31.8, -23.6, -18.0], "r²SCAN-D4": [-31.6, -23.5, -17.9], "ωB97M(2)": [-33.3, -24.9, -19.1], "CCSD(T)": [-32.7, -24.4, -18.6]}}, "H2": {"fastest_at_400_°C": "H2 → 2 H", "log10 of a ceiling on the calculated channels' forward rate per second at 200, 300 and 400 °C": {"ωB97M-V": [-39.8, -31.6, -25.8], "PBE0-D3(BJ)": [-38.0, -30.1, -24.5], "r²SCAN-D4": [-39.4, -31.3, -25.6], "ωB97M(2)": [-39.8, -31.6, -25.8], "CCSD(T)": [-40.2, -31.9, -26.1]}}}}, "simulated_growth": {"about": "Simulated every 25 °C. Growth is the metal's atoms a nm² in the last cycle, and counts from 0.15. It's unlimited, as in chemical vapour deposition, if it's over 30 or if a dose of the precursor by itself still deposits over a quarter as much after 200 to 1,900 s of it, on the shared steps, which lack any traps or routes that this cycle's add. That deposit may then still be changing, by tenfold or more. What one reactant deposits otherwise is named at about that share, and etching is a net loss of the metal. Such rates assume an endless supply of gas. Self-limited growth needn't be saturated, since the cycle may clear the residues that stop a reactant by itself. A window is where growth is self-limited, the metal's share of the deposit is within 9 at.% of the film's, the precursor doesn't go on depositing with its residues, and no foreign solid is named. One is named only if it's favoured at the end of every dose (in unlimited growth, of the precursor's), among the elements and the incomplete set of compounds, nearly all binary, that were calculated. The face also has to hold over one atom a nm² of each of its foreign elements, even if only in whole ligands, so a solid may be favoured within a window too. Of several, the one that gains most for each of its atoms is named, though another may be more stable. All four functionals put every checked deposition from a halide, a carbonyl or RuO4 too far uphill, by about half of its enthalpy's mean size, so a lack of growth, or etching, may be false even where they agree.", "doubt": "Any metal from the precursor by itself grows at this compound face's rates, though it would soon cover the face, so such growth may be false. MoI3 leaves as fast as its vapour pressure in the model allows at 400 to 500 °C in rev-vdW-DF2; 425 to 550 °C in r²SCAN+rVV10; 425 to 500 °C in optB88-vdW. That rate is an upper bound, and the pressure can be several powers of ten off, so any etching, onset or end of growth there is unsure. In rev-vdW-DF2 MoI4's dose is over 10,000 times its vapour pressure at 50 to 75 °C, so it would probably just condense there. The model doesn't let it, so any growth there may be false. Growth counts as self-limited at 500 to 525 °C in r²SCAN+rVV10, though it's unlimited at a lower temperature. Only thresholds tell the two apart, so it may still rise in step with the dose.", "rev-vdW-DF2": {"outcomes": {"50 to 375 °C": "no growth of Mo5Si3", "400 °C": "unlimited growth, off the film's composition", "425 to 450 °C": "unlimited growth", "475 to 650 °C": "unlimited growth, off the film's composition"}, "°C": [100, 150, 200, 250, 300, 350, 400], "Mo in a cycle": [0, 0, 0, 0, 0, 0.017, 0.17], "Si in a cycle": [0, 0, 0, 0, 0.0068, 0.037, 0.2], "Mo from the precursor alone": [0, 0, 0, 0, 0, 0.011, 0.13], "at_375_°C_where_the_cycles_give_no_growth": {"left_on_each_nm2": {"Cl*": 2.7, "MoI3*": 2.0, "MoI2*": 0.66}, "most_limiting_step": "MoI* → Mo* + I*, in the dose and purge of MoI4. Its barrier on the bare face is 1.25 eV. Made ten times faster both ways, it raises the growth a few cycles later from 0.053 to 0.17, the most of 9 tried that pile up no residue. Over the last 20 of 200 more cycles the mean growth is 0.14 with that haste, and 0.053 without. It makes a bare adatom, which real growth may not need."}}, "r²SCAN+rVV10": {"outcomes": {"50 to 450 °C": "no growth of Mo5Si3", "475 °C": "unlimited growth, off the film's composition", "500 °C": "self-limited growth", "525 °C": "self-limited growth, off the film's composition", "550 to 650 °C": "unlimited growth, off the film's composition"}, "°C": [100, 150, 200, 250, 300, 350, 400], "Mo in a cycle": [0, 0, 0, 0, 0, 0, 0.011], "Si in a cycle": [0, 0, 0, 0, 0, 0.0098, 0.061], "Mo from the precursor alone": [0, 0, 0, 0, 0, 0, 0], "still_changing_in_the_last_cycle": "425 °C", "at_400_°C_where_the_cycles_give_no_growth": {"left_on_each_nm2": {"Cl*": 2.8, "MoI2*": 1.5, "MoI3*": 1.2}, "most_limiting_step": "I* → I(g), in the dose and purge of MoI4. Its barrier on the bare face is 3.14 eV. Made ten times faster both ways, it raises the growth a few cycles later from 0.011 to 0.034, the most of 9 tried that pile up no residue. Over the last 20 of 200 more cycles the mean growth is 0.035 with that haste, and 0.02 without."}}, "optB88-vdW": {"outcomes": {"50 to 375 °C": "no growth of Mo5Si3", "400 °C": "unlimited growth", "425 to 650 °C": "unlimited growth, off the film's composition"}, "°C": [100, 150, 200, 250, 300, 350, 400], "Mo in a cycle": [0, 0, 0, 0, 0, 0.029, 0.23], "Si in a cycle": [0, 0, 0, 0, 0, 0.022, 0.14], "Mo from the precursor alone": [0, 0, 0, 0, 0, 0.016, 0.17], "at_375_°C_where_the_cycles_give_no_growth": {"left_on_each_nm2": {"Cl*": 2.8, "MoI3*": 2.3, "MoI2*": 0.35}, "most_limiting_step": "MoI* → Mo* + I*, in the dose and purge of MoI4. Its barrier on the bare face is 1.16 eV. Made ten times faster both ways, it raises the growth a few cycles later from 0.086 to 0.2, the most of 8 tried that pile up no residue. Over the last 20 of 200 more cycles the mean growth is 0.2 with that haste, and 0.086 without. It makes a bare adatom, which real growth may not need."}}, "RPBE": {"outcomes": {"50 to 325 °C": "no growth of Mo5Si3", "350 to 650 °C": "unlimited growth, off the film's composition"}, "°C": [100, 150, 200, 250, 300, 350, 400], "Mo in a cycle": [0, 0, 0, 0, 0.019, 4.0], "Si in a cycle": [0, 0, 0, 0, 0, 0, 0], "Mo from the precursor alone": [0, 0, 0, 0, 0.006, 0.16, 2.3], "at_325_°C_where_the_cycles_give_no_growth": {"left_on_each_nm2": {"MoI2*": 2.4, "MoI3*": 0.3, "I*": 0.11}, "most_limiting_step": "MoI* → Mo* + I*, in the dose and purge of H2. Its barrier on the bare face is 1.29 eV. Made ten times faster both ways, it raises the growth a few cycles later from 0.1 to 0.47, the most of 6 tried that pile up no residue. Over the last 20 of 200 more cycles the mean growth is 0.47 with that haste, and 0.1 without. It makes a bare adatom, which real growth may not need."}}, "rev-vdW-DF2, if every adsorbate crowds every other": {"50 to 375 °C": "no growth of Mo5Si3", "400 to 650 °C": "unlimited growth, off the film's composition"}, "rev-vdW-DF2, if a metal atom can join or leave the film with one halogen, as at a kink": {"50 to 300 °C": "no growth of Mo5Si3", "325 to 650 °C": "unlimited growth, off the film's composition"}}, "one_simulated_cycle": {"about": "Cycle 100 of rev-vdW-DF2's simulation at 400 °C, on each nm². Only the largest amounts are given.", "doses": [{"dose": "MoI4", "gases_given_off_less_taken_up": {"I2(g)": 0.25, "MoI4(g)": -0.22, "MoI3(g)": 0.054, "I(g)": 0.034}, "left_after_its_purge": {"Cl*": 2.2, "MoI3*": 2.0, "MoI2*": 0.63}, "change_in_solids": {"MoSi2(s)": -0.069, "Mo5Si3(s)": 0.043}}, {"dose": "SiCl4", "gases_given_off_less_taken_up": {"SiCl4(g)": -0.2, "I2(g)": 0.027, "I(g)": 0.02}, "left_after_its_purge": {"Cl*": 3.1, "MoI3*": 1.9, "MoI2*": 0.7}, "change_in_solids": {"MoSi2(s)": 0.17, "Mo5Si3(s)": -0.031}}, {"dose": "H2", "gases_given_off_less_taken_up": {"HCl(g)": 0.82, "H2(g)": -0.44, "HI(g)": 0.062, "I(g)": 0.013, "I2(g)": 0.012}, "left_after_its_purge": {"Cl*": 2.2, "MoI3*": 1.8, "MoI2*": 0.81, "I*": 0.079}, "change_in_solids": {"MoSi2(s)": -0.028}}]}, "simulated_window_up_to_400_°C": {"rev-vdW-DF2": "none", "r²SCAN+rVV10": "none", "optB88-vdW": "none", "RPBE": "none", "agreement": "No functional has one.", "rev-vdW-DF2, if every adsorbate crowds every other": "none", "rev-vdW-DF2, if a metal atom can join or leave the film with one halogen, as at a kink": "none"}}